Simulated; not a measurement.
{"formula": "Sr2MgSbO6", "space_group": "R-3", "property": "plasma frequency and Fermi velocity", "method": {"name": "r²SCAN", "program": "The DFT code and BoltzTraP2 26.3.1", "known_error": "In our tests on 28 metals, its plasma frequencies missed the measured ones by 13% in the median and were mostly too high, most of all in the magnets Fe and FeSn, at 1.7 and 2.6 times the measured."}, "notes": ["BoltzTraP2 interpolated the bands from 868 irreducible k-points. The sums over the Fermi surface are at 300 K, without spin–orbit coupling. The plasma frequency is Drude's, unscreened. All electrons are taken to have one mean free path λ, which isn't calculated. Correlations that make electrons heavier are left out.", "These are the figures of the magnetic order that is given, and can change much with that order.", "The remaining notes are on the crystal's structure and ground state.", "r²SCAN can give a metal moments that are too large, or that the real one lacks, and can choose the wrong order."], "caution": "The crystal's structure or ground state is in some doubt; see the notes after the results.", "structure": {"cell": {"a": 5.663, "c": 13.779}, "sites": [["Sr", "6c", 0, 0, 0.2499], ["Mg", "3a", 0, 0, 0], ["Sb", "3b", 0, 0, 0.5], ["O", "18f", 0.0071, 0.4711, 0.2485]], "relaxed_in": "r²SCAN", "starting_structure": "a calculated one from the Alexandria database"}, "values": {"plasma_frequency_eV": 1.69, "rms_fermi_velocity_1e5_m_per_s": 1.77, "resistivity_times_mean_free_path_1e-16_ohm_m2": 33.4, "lowest_plasma_frequency_eV": 1.61, "highest_plasma_frequency_eV": 1.82, "resistivity_times_mean_free_path_along_best_axis_1e-16_ohm_m2": 29.0, "resistivity_times_mean_free_path_along_worst_axis_1e-16_ohm_m2": 36.1, "spin_polarisation_of_current_percent": -100}, "ground_state": {"method": "r²SCAN", "program": "dft", "energy_above_hull_meV_per_atom": 36, "magnetic_order": "ferromagnetic"}, "notes_on_the_results": {"notes": ["The plasma frequency is 1.61 eV in the ab plane and 1.82 along c, with a root mean square of 1.69.", "The resistivity times λ is 36.1 × 10⁻¹⁶ Ω m² in the ab plane and 29.0 along c, with a harmonic mean of 33.4.", "The mean plasma frequency is 0.03 eV for the majority spin and 1.68 eV for the minority spin, which add in squares. In these sums the two spins have 0.00 and 0.44 states per eV and atom. With one relaxation time, the current's spin polarisation is 100%, in favour of the minority spin.", "The remaining notes are on the crystal's structure and ground state.", "The crystal's relaxation began in space group P-1 with 10 atoms in the primitive cell, and ended within 0.03 Å of the higher symmetry of space group R-3.", "The crystal's carriers and moments are those of holes in its anions' p bands. A functional without exact exchange spreads such holes too far, and so can a hybrid on the same symmetric structure. A real crystal would probably trap them, on single anions or in bonds between two, and not be a magnetic metal."]}, "run_times": {"this_property": ["r²SCAN single point with band energies, 3 runs (10 atoms, 9×9×9 k-mesh, spin-polarised): from 28 s (bands at 260 k-points) to 42 s (bands at 868 k-points) on 16 vCPUs (AMD EPYC), summing to 1.7 min.", "BoltzTraP2, band interpolation and Boltzmann transport, 2 runs (10 atoms, 9 bands): 5 s (260 irreducible k-points) and 8 s (868 irreducible k-points) on 4 vCPUs (Intel Xeon).", "Together these used 28 vCPU-minutes."]}}